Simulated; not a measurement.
{"formula": "YAgGe", "space_group": "P-62m", "property": "Bader charges", "method": {"name": "r²SCAN, with Bader's analysis of the density", "program": "our DFT code", "known_error": "In our tests on over 100 crystals, our DFT code's and VASP's mean charges of an element differed by 0.01 e in the median, and by about 0.3 e at most, in perchlorates, where our DFT code's match a calculation with all the electrons."}, "notes": ["Sites are numbered by element in the order of the structure's list, and are given only where an element's atoms differ by 0.05 e or more.", "A Bader charge is not an oxidation state: in a salt it's usually smaller, and in an alloy it also counts how the atoms share the space.", "Our own script averages the atoms' charges, and gives any maximum of the density on a bond between two like atoms of a non-metal or metalloid to those atoms.", "Electrons between the atoms, as in an electride, count as an atom's unless the density has a maximum there."], "caution": "The crystal's structure or ground state is in some doubt; see the notes after the results.", "values": {"mean_charges_e": {"Y": 1.68, "Ag": -0.47, "Ge": -1.21}, "charges_of_unlike_sites_e": {"Ge1": -0.85, "Ge2": -1.4}, "mean_basin_volumes_Å3": {"Y": 16.0, "Ag": 21.4, "Ge": 24.6}}, "structure": {"cell": {"a": 7.144, "c": 4.206}, "sites": [["Y", "3f", 0.4147, 0, 0], ["Ag", "3g", 0.7493, 0, 0.5], ["Ge", "1a", 0, 0, 0], ["Ge", "2d", "1/3", "2/3", 0.5]], "relaxed_in": "r²SCAN", "starting_structure": "a calculated one from the Materials Project"}, "ground_state": {"method": "r²SCAN", "program": "our DFT code", "energy_above_hull_meV_per_atom": 0, "magnetic_order": "none"}, "notes_on_the_results": {"notes": ["The remaining notes are on the crystal's structure and ground state.", "Learned potentials relaxed some other structures of this formula and put them higher, and DFT didn't calculate them, so one may still be lower."]}, "run_times": {"this_property": ["Our DFT code, r²SCAN single point with Bader charges (9 atoms, 588 k-points): 35 s on 4 vCPUs (AMD EPYC)."]}}